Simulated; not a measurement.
{"formula": "HfS2", "space_group": "P6_3/mmc", "property": "point defect", "of": {"defect": "Hf vacancy"}, "method": {"name": "HSE06 supercell at one k-point, with the atoms held where r²SCAN+rVV10 left them after a search in PBEsol, and corrected for its size", "program": "VASP 6.6.1, with our DFT code for the band gap and the permittivities, and pydefect 0.10.1 for the correction", "known_error": "This sort of defect wasn't checked systematically, but donors' levels deeper than 0.1 eV were 0.3 eV from measured ones on average, and anion vacancies' 0.5 eV."}, "notes": ["Charges from +2 to −4 were calculated, in a supercell of 54 atoms whose images lie 10.9 Å apart. There, at one mean-value k-point, away from Γ, VASP relaxed 43 defect structures with PBEsol, and then, with r²SCAN+rVV10, the best at each charge that the defect held. A relaxation stops, often at its first step in the second functional, once it is predicted to gain under 4 meV more in the first or 8 meV in the second, and that gain is counted. One that runs out of steps may have up to 50 meV left. The size correction (after Kumagai and Oba) uses a static permittivity of 4 to 32 by axis.", "The remaining notes are on the crystal's structure and ground state.", "The gap in r²SCAN+rVV10 is typically 20 to 30% too narrow, by our tests."], "caution": "Some of these results are doubtful; see the notes after them.", "structure": {"cell": {"a": 3.63, "c": 12.9}, "sites": [["Hf", "2a", 0, 0, 0], ["S", "4f", "1/3", "2/3", 0.1114]], "relaxed_in": "r²SCAN+rVV10", "starting_structure": "a calculated one from the Alexandria database"}, "values": {"host_band_gap_eV": 1.88, "stable_charges": [2, 0, -2], "transition_levels": [{"charges": "+2/0", "above_valence_band_eV": null, "below_conduction_band_eV": null}, {"charges": "0/-2", "above_valence_band_eV": 1.4, "below_conduction_band_eV": 0.48}]}, "ground_state": {"method": "r²SCAN+rVV10", "program": "our DFT code", "energy_above_hull_meV_per_atom": 26, "magnetic_order": "none"}, "notes_on_the_results": {"notes": ["VASP then ran HSE06 on seven of the defect's structures and on the perfect cell, with the atoms held. Those are the states that were stable in r²SCAN or might become so, and the hybrid hasn't tested any other charge. The valence-band top is the perfect cell's highest level, moved by r²SCAN's step from its k-point to the true top, and the gap of 1.9 eV is HSE06's by our DFT code. These values leave out spin–orbit coupling, which narrows the ground state's gap by 0.03 eV.", "A hybrid can put a charge's structures and spins in another order than r²SCAN+rVV10 does, and tends to favour bonds between anions. So any other one that r²SCAN+rVV10 had relaxed was to be repeated too, if by r²SCAN+rVV10's differences of energy it would come within 0.2 eV of being stable in HSE06, or within 0.8 eV where it has more such bonds than r²SCAN+rVV10's choice. None came so near.", "As the Fermi level rises through the gap, the defect's charge goes from +2 to 0, then −2. (0/−2) lies 1.40 eV above the valence-band top and 0.48 eV below the conduction-band bottom. It takes more than one electron at once (negative U), and there the charge −1 lies 0.24 eV higher.", "At a charge of −2, its 6 nearest S (at first 2.54 Å away) move by up to 0.3 Å outwards and 0.7 Å inwards, and two S have formed a bond of 2.10 Å. At a charge of 0, one S atom nearby moves 2.0 Å, into the empty site, and then has 2 S at 2.11 to 2.15 Å. At a charge of +2, one S atom nearby moves 2.8 Å, into the empty site, and then has 3 S at 2.12 to 2.21 Å.", "At a charge of −2 or above, the vacancy's holes can bond the anions around it in many ways. So further starting structures brought those anions together, or moved one towards the empty site. The most promising new structures, if any, were also relaxed in r²SCAN+rVV10, and count where it finds them clearly lower. A still lower one isn't ruled out. Not every starting structure settled in the search for a distortion that traps a hole at a charge of −4, so a lower state at a charge of −3 may have been missed.", "At a charge of +2 it has in effect become S on Hf's site beside a vacancy of S. No barrier to that change was calculated, so a plain vacancy may persist, with other levels. Only the nearest neighbours are listed, so longer bonds may be left out.", "At one or more charges, the potentials at the distant atoms, on which the correction for the supercell's size is aligned, disagree among themselves. So that correction is unusually uncertain there, and the values that it's likeliest to spoil aren't given.", "The remaining notes are on the crystal's structure and ground state.", "The crystal lies 26 meV per atom above another structure of this formula, in space group P-3m1."]}, "run_times": {"this_property": ["Our DFT code, r²SCAN single point, 2 runs (6 atoms): 3 s (98 k-points) and 3 s (300 k-points) on 4 vCPUs (AMD EPYC).", "Our DFT code, r²SCAN single point with band energies, 3 runs (6 atoms): from 4 s (98 k-points, bands at 35 k-points) to 8 s (192 k-points, bands at 4 k-points) on 4 vCPUs (AMD EPYC), summing to 17 s.", "Our DFT code, HSE06 single point with band energies (6 atoms, 192 k-points, bands at 1 k-point): 39 s on 16 vCPUs (AMD EPYC).", "Our DFT code, r²SCAN DFPT Γ-point phonons, permittivity and Born charges with their ground state (6 atoms, 192 k-points, 576-point k-mesh for the density and further k-points of its own for the field's response): 39 s on 16 vCPUs (AMD EPYC).", "pydefect, finite-size charge corrections, 45 runs: 2 to 4 s each on 4 vCPUs, summing to 1.9 min.", "Its runs, timed or not, include those on the perfect crystal, and the semilocal search for the defect's structures."]}}